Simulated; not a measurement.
{"material": "amorphous SiO₂/largely crystalline HfO₂ with an oxide layer of 75% Sr and 25% Zr", "family": "dipole layers between amorphous silica and largely crystalline hafnia", "design": {"dopant": "Sr", "codopant": "Zr", "share": 25}, "added_cations_1e14_per_cm2": {"Sr": 5.44, "Zr": 1.81}, "method": "Learned potentials made this structure. NEP89 quenched the two films, and PET-MAD relaxed them, and then, with every mass set to 25 u, melted the middle of the stack at 5000 K, held it at 3200 K for 4.5 ps, cooled it to 1400 K in 9 ps and then to 100 K, and relaxed it. r²SCAN at 500 eV (PAW, Γ point, dipole correction) then relaxed it for up to 12 steps, towards 0.12 eV/Å. Atoms tagged 0 stayed where the potentials put them, and those tagged 2 moved as one body. The undoped stacks' and crystalline oxides' values were calculated beforehand in the DFT code, with the same PAW files. A threshold shift is the vacuum step of a blank, which is the same stack with a layer of HfO₂, less this stack's.", "check_against_measurements": "This method missed its check: for six elements, differences between mean shifts were 0.32 V off, where 0.25 was allowed and predicting no change gives 0.44. That supports a large change's direction, and not its size. The other quantities are unchecked. Measured with Sr alone, in other stacks: the most negative of five caps of unknown dose (Kirsch et al., Applied Physics Letters, 2008), whose shifts were 0.25 to 0.6 V in size (Sivasubramani et al., VLSI Symposium 2007). No measured shift was compared for Zr.", "limits": "There is no silicon channel, gate metal or fixed charge, and the layer was put at the interface by hand. The potentials have no explicit long-range electrostatics. PET-MAD's energies favour large dipoles more than r²SCAN's do, so it probably exaggerates differences between layers. The slab's free faces can set its gap. The melt's height is fixed by an assumed volume for each oxide, which the added thickness mostly repeats.", "note": "This is one small glass. Its step scatters from glass to glass by 0.6 to 1.2 V, depending on the layer, so only the mean of many is a prediction. A state's shares are as the DFT code divides it among the atoms, and another division would give other shares.", "zero_of_the_shifts": "The blank only adds HfO₂ to HfO₂, which should shift nothing, yet its vacuum step lies 0.26 ± 0.05 V from that of the stack with no layer, for an unknown cause. So the zero of these shifts is unsure by about that much, and those from the blank were mostly more negative than the measured ones.", "threshold_shift_of_all_cells_V": {"mean": -1.057, "standard_error": 0.075, "cells": 128, "mean_from_the_stack_with_no_layer": -0.793}, "r2SCAN": {"vacuum_step_hafnia_less_silica_eV": 0.362, "slab_gap_eV": 3.996, "highest_filled_state_shares": {"O": 0.94, "Si": 0.0, "Hf": 0.05, "Zr": 0.0, "Sr": 0.0}, "lowest_empty_state_shares": {"O": 0.64, "Si": 0.21, "Hf": 0.01, "Zr": 0.07, "Sr": 0.06}, "threshold_shift_V": -0.816, "largest_force_left_eV_per_angstrom": 0.114, "dopants": {"Sr": {"effective_coordination_number": 5.16, "oxygen_bond_angstrom": 2.576, "share_of_its_oxygens_on_Si": 0.67, "share_of_its_oxygens_on_Hf": 0.29}, "Zr": {"effective_coordination_number": 4.98, "oxygen_bond_angstrom": 2.073, "share_of_its_oxygens_on_Si": 0.5, "share_of_its_oxygens_on_Hf": 0.4}}, "Si_O_Si_bridges": 41, "oxygens_on_one_Si": 15, "O_O_bonds": 0}, "structure_from_the_learned_potentials": {"cell_angstrom": [10.5, 10.5, 29.0], "elements": "O O Si Si Si O O O Si O O Si O O Si O Si O Si Si O O O O O Si O Si O O O O Si O Si Si O O Si O O O O Si O O O O O O Si O O Si O O O O O O Si O Si O Si Si O O O Si Si O O O O O O O Hf O O Hf O Hf O Hf Hf O Hf O Hf Hf O O Hf O O O Hf O O O O O O Hf O O Hf O O Hf O O Hf O Hf O Hf O Hf Hf Hf O Hf O Hf O O O Hf O O O O O O O O O Hf O O Hf O Zr O O O Zr Sr O Sr O O Sr O Sr O Sr Sr O", "tags": "111000111001100110111010000111100000001000100111101011110011111010111000221111211121221112211211222122211221112111112111122122111212121122111112111111111111111111", "positions_angstrom": [[3.33, 9.798, 9.589], [8.315, 9.462, 10.578], [0.322, 0.93, 11.446], [5.177, 0.056, 6.754], [10.236, 8.836, 7.14], [8.065, 0.122, 8.453], [2.85, 5.739, 16.04], [0.469, 6.721, 14.208], [5.491, 1.86, 10.823], [1.141, 4.42, 7.534], [4.697, 5.555, 5.574], [1.156, 1.784, 14.05], [7.134, 1.691, 10.406], [2.021, 5.082, 5.169], [1.091, 3.98, 5.967], [2.195, 7.019, 11.538], [3.204, 7.594, 12.67], [6.965, 6.523, 6.717], [9.232, 8.34, 9.815], [4.774, 4.671, 9.361], [1.108, 6.229, 9.36], [5.476, 10.496, 8.317], [8.378, 7.056, 9.1], [4.266, 1.364, 6.355], [8.49, 2.088, 6.724], [3.159, 6.142, 5.699], [2.283, 10.496, 5.384], [4.978, 9.742, 9.676], [1.659, 1.227, 10.54], [0.517, 0.512, 14.789], [4.772, 6.042, 10.189], [9.384, 10.019, 6.344], [2.674, 8.983, 5.897], [4.204, 9.258, 6.475], [2.622, 1.268, 6.367], [8.585, 3.684, 6.381], [8.774, 4.814, 7.561], [2.877, 6.382, 7.286], [2.777, 0.826, 9.437], [6.706, 0.15, 6.148], [2.934, 7.616, 5.015], [1.292, 8.655, 6.729], [9.464, 3.619, 18.622], [8.154, 0.487, 6.875], [1.854, 2.555, 5.789], [10.115, 7.567, 10.944], [3.145, 4.483, 9.16], [2.622, 8.906, 13.353], [5.557, 3.607, 10.299], [9.471, 7.399, 6.947], [6.156, 5.358, 18.254], [7.084, 4.106, 5.79], [5.381, 0.123, 10.982], [8.205, 0.514, 10.01], [5.706, 8.323, 9.723], [4.646, 7.976, 12.011], [10.009, 3.853, 5.534], [5.543, 4.683, 7.937], [0.968, 4.954, 17.683], [0.398, 2.144, 12.58], [0.817, 6.477, 10.944], [0.357, 5.126, 11.726], [4.095, 6.461, 15.207], [2.164, 1.002, 7.927], [5.637, 7.216, 10.936], [2.068, 5.464, 8.35], [9.583, 1.258, 10.452], [3.986, 1.847, 9.888], [5.193, 2.242, 12.38], [8.352, 6.4, 7.58], [6.032, 5.204, 6.464], [10.206, 9.215, 8.721], [9.356, 3.31, 22.34], [1.851, 10.171, 21.721], [9.77, 1.673, 20.398], [8.42, 4.488, 13.43], [1.373, 8.561, 15.927], [3.784, 0.266, 16.933], [3.293, 8.571, 22.17], [8.538, 2.546, 16.525], [7.81, 4.176, 20.497], [0.674, 6.652, 16.39], [9.935, 8.655, 23.985], [5.966, 3.849, 21.188], [1.881, 1.576, 23.646], [3.062, 1.535, 21.983], [2.934, 8.845, 17.256], [4.972, 5.695, 21.128], [5.845, 10.363, 17.191], [4.11, 3.353, 22.136], [8.668, 1.392, 22.135], [0.339, 10.39, 19.865], [10.333, 8.33, 19.86], [6.792, 4.727, 22.88], [5.867, 0.037, 21.063], [3.636, 3.137, 17.667], [9.747, 7.005, 22.099], [7.194, 7.718, 23.911], [5.918, 6.591, 22.959], [1.958, 7.189, 18.099], [9.862, 10.146, 21.845], [1.486, 3.527, 21.846], [1.962, 8.623, 23.8], [6.734, 1.893, 21.355], [7.021, 4.566, 17.141], [0.608, 6.897, 23.56], [1.705, 6.786, 21.861], [1.906, 1.713, 20.264], [5.314, 7.593, 19.807], [2.445, 4.966, 19.956], [1.874, 5.002, 23.869], [2.999, 1.42, 18.481], [9.79, 5.132, 15.766], [4.691, 6.075, 18.205], [7.614, 2.998, 18.432], [7.328, 8.967, 17.034], [8.701, 5.214, 22.101], [6.979, 6.65, 18.812], [0.507, 3.314, 19.938], [6.722, 1.224, 18.312], [1.069, 6.722, 19.932], [3.005, 5.147, 22.161], [0.493, 3.359, 23.54], [3.261, 7.853, 20.319], [8.364, 8.514, 22.506], [9.877, 1.394, 23.828], [8.493, 8.431, 18.613], [10.34, 5.219, 20.458], [4.177, 8.011, 15.756], [7.361, 10.308, 22.504], [3.003, 4.935, 17.957], [9.898, 5.185, 23.881], [6.914, 9.171, 19.9], [5.378, 8.362, 21.722], [7.426, 6.892, 21.528], [1.886, 10.094, 18.581], [3.923, 6.738, 23.221], [4.289, 10.495, 22.408], [9.407, 10.209, 18.452], [1.082, 2.308, 18.038], [10.341, 3.419, 16.811], [4.371, 1.056, 20.027], [6.23, 0.643, 15.433], [0.669, 10.244, 23.434], [0.303, 10.038, 12.186], [0.498, 8.984, 13.99], [5.808, 3.981, 19.133], [9.171, 8.798, 14.533], [2.712, 1.768, 13.723], [10.274, 4.829, 13.776], [4.52, 0.101, 13.625], [9.542, 7.313, 17.314], [7.928, 4.607, 11.049], [3.487, 6.345, 13.665], [6.943, 6.619, 11.563], [8.846, 0.164, 16.005], [0.708, 3.179, 14.836], [2.981, 3.291, 11.857], [4.755, 8.866, 18.352], [7.737, 6.992, 15.422], [6.558, 3.396, 14.936], [5.51, 5.704, 15.22]]}, "structure_after_r2SCAN": {"cell_angstrom": [10.5, 10.5, 29.0], "elements": "O O Si Si Si O O O Si O O Si O O Si O Si O Si Si O O O O O Si O Si O O O O Si O Si Si O O Si O O O O Si O O O O O O Si O O Si O O O O O O Si O Si O Si Si O O O Si Si O O O O O O O Hf O O Hf O Hf O Hf Hf O Hf O Hf Hf O O Hf O O O Hf O O O O O O Hf O O Hf O O Hf O O Hf O Hf O Hf O Hf Hf Hf O Hf O Hf O O O Hf O O O O O O O O O Hf O O Hf O Zr O O O Zr Sr O Sr O O Sr O Sr O Sr Sr O", "tags": "111000111001100110111010000111100000001000100111101011110011111010111000221111211121221112211211222122211221112111112111122122111212121122111112111111111111111111", "positions_angstrom": [[3.303, 9.818, 9.58], [8.291, 9.483, 10.571], [0.268, 0.987, 11.35], [5.177, 0.056, 6.754], [10.236, 8.836, 7.14], [8.065, 0.122, 8.453], [2.614, 5.539, 15.774], [0.278, 6.625, 13.964], [5.443, 1.865, 10.838], [1.141, 4.42, 7.534], [4.697, 5.555, 5.574], [1.029, 1.734, 13.963], [7.072, 1.661, 10.403], [2.021, 5.082, 5.169], [1.091, 3.98, 5.967], [2.208, 6.966, 11.288], [3.093, 7.512, 12.531], [6.965, 6.523, 6.717], [9.215, 8.366, 9.818], [4.789, 4.683, 9.374], [1.001, 6.253, 9.229], [5.476, 10.496, 8.317], [8.35, 7.065, 9.097], [4.266, 1.364, 6.355], [8.49, 2.088, 6.724], [3.159, 6.142, 5.699], [2.283, 10.496, 5.384], [4.945, 9.766, 9.682], [1.624, 1.292, 10.493], [0.348, 0.447, 14.629], [4.922, 6.04, 10.199], [9.384, 10.019, 6.344], [2.674, 8.983, 5.897], [4.204, 9.258, 6.475], [2.622, 1.268, 6.367], [8.585, 3.684, 6.381], [8.774, 4.814, 7.561], [2.877, 6.382, 7.286], [2.759, 0.853, 9.443], [6.706, 0.15, 6.148], [2.934, 7.616, 5.015], [1.292, 8.655, 6.729], [9.175, 3.526, 18.392], [8.154, 0.487, 6.875], [1.854, 2.555, 5.789], [10.093, 7.57, 10.93], [3.149, 4.561, 9.21], [2.438, 8.79, 13.195], [5.542, 3.594, 10.294], [9.471, 7.399, 6.947], [5.863, 5.178, 17.977], [7.084, 4.106, 5.79], [5.308, 0.134, 11.005], [8.174, 0.531, 10.002], [5.688, 8.357, 9.745], [4.584, 7.964, 12.02], [10.009, 3.853, 5.534], [5.543, 4.683, 7.937], [0.667, 4.902, 17.449], [0.292, 2.177, 12.496], [0.768, 6.451, 10.831], [0.302, 5.078, 11.546], [3.873, 6.279, 15.0], [2.164, 1.002, 7.927], [5.659, 7.277, 10.983], [2.068, 5.464, 8.35], [9.542, 1.323, 10.346], [3.969, 1.87, 9.87], [5.143, 2.262, 12.392], [8.352, 6.4, 7.58], [6.032, 5.204, 6.464], [10.206, 9.215, 8.721], [9.046, 3.125, 22.082], [1.54, 9.985, 21.463], [9.437, 1.486, 20.125], [8.322, 4.312, 13.147], [1.109, 8.474, 15.706], [3.544, 0.116, 16.723], [2.982, 8.386, 21.911], [8.297, 2.39, 16.304], [7.509, 3.957, 20.246], [0.401, 6.567, 16.15], [9.624, 8.469, 23.726], [5.648, 3.656, 20.946], [1.57, 1.39, 23.388], [2.751, 1.349, 21.725], [2.684, 8.702, 17.045], [4.672, 5.515, 20.872], [5.598, 10.212, 17.021], [3.8, 3.167, 21.877], [8.357, 1.206, 21.877], [0.057, 10.21, 19.636], [10.052, 8.141, 19.604], [6.481, 4.541, 22.622], [5.561, -0.142, 20.825], [3.368, 2.971, 17.42], [9.436, 6.819, 21.84], [6.883, 7.532, 23.653], [5.608, 6.405, 22.701], [1.703, 7.058, 17.83], [9.551, 9.96, 21.586], [1.175, 3.341, 21.588], [1.651, 8.437, 23.541], [6.411, 1.71, 21.141], [6.743, 4.373, 16.891], [0.297, 6.712, 23.301], [1.394, 6.601, 21.603], [1.566, 1.512, 20.015], [5.04, 7.387, 19.573], [2.155, 4.797, 19.696], [1.563, 4.816, 23.611], [2.7, 1.278, 18.247], [9.521, 5.031, 15.494], [4.395, 5.888, 17.936], [7.341, 2.85, 18.231], [7.064, 8.818, 16.789], [8.39, 5.029, 21.842], [6.691, 6.468, 18.535], [0.17, 3.128, 19.726], [6.474, 1.055, 18.148], [0.798, 6.531, 19.663], [2.694, 4.962, 21.902], [0.182, 3.174, 23.282], [2.961, 7.662, 20.063], [8.053, 8.328, 22.248], [9.566, 1.208, 23.57], [8.216, 8.262, 18.38], [10.056, 5.048, 20.224], [3.918, 7.831, 15.524], [7.05, 10.122, 22.246], [2.707, 4.753, 17.703], [9.587, 4.999, 23.622], [6.641, 8.984, 19.656], [5.067, 8.177, 21.464], [7.103, 6.715, 21.253], [1.597, 9.953, 18.319], [3.612, 6.552, 22.963], [3.978, 10.309, 22.149], [9.127, 10.037, 18.223], [0.813, 2.247, 17.808], [10.048, 3.348, 16.608], [4.054, 0.922, 19.792], [6.017, 0.51, 15.274], [0.358, 10.058, 23.176], [0.228, 10.066, 12.02], [0.307, 8.905, 13.789], [5.521, 3.818, 18.883], [8.959, 8.738, 14.241], [2.585, 1.718, 13.628], [10.147, 4.693, 13.574], [4.323, 0.005, 13.56], [9.252, 7.214, 17.014], [7.862, 4.731, 10.9], [3.311, 6.17, 13.42], [6.979, 6.773, 11.664], [8.624, 0.025, 15.823], [0.59, 3.122, 14.743], [2.993, 3.428, 11.978], [4.495, 8.686, 18.127], [7.489, 6.925, 15.101], [6.423, 3.2, 14.668], [5.299, 5.544, 14.977]]}, "run_times": ["melt and quench of 2 cells with the learned potential PET-MAD, 64 runs (162 atoms): 3,407 to 6,170 s each on 4 vCPUs (AMD EPYC).", "r²SCAN relaxation, 128 runs (162 atoms): 111 to 1,262 s each on 16 vCPUs (AMD EPYC, Intel Xeon).", "HSE06 single point, 4 runs (162 atoms): 439 to 702 s each on 16 vCPUs (AMD EPYC)."]}